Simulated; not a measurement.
{"formula": "Sc2Mo", "space_group": "P4/nmm", "property": "electric field gradients and quadrupole couplings", "method": {"name": "r²SCAN", "program": "dft", "known_error": "In our tests on 74 crystals, none a known magnet or with a U, 83 quadrupole couplings lay typically 10% from the measured ones, but small ones can be far off, and in four salts with nearly degenerate d orbitals Fe's Mössbauer splittings were mostly 1.6 to 3 times too large."}, "notes": ["The gradients are for atoms at rest. Vzz is the tensor's principal value of largest size. A coupling is the size of eQVzz/h, for the isotope's tabulated quadrupole moment Q (Stone, IAEA, INDC(NDS)-0833, 2021). A site's number counts its element's sites in the structure's order.", "The gradients are those of the magnetic state, whose order, uneven filling of the orbitals or slight distortion can give a site a gradient or an asymmetry that the structure's symmetry forbids. Where it makes a site's atoms differ, the largest is given. An NQR line leaves out the hyperfine field of that order, which would split it.", "The remaining notes are on the crystal's structure and ground state.", "r²SCAN can give a metal moments that are too large, or that the real one lacks, and can choose the wrong order."], "caution": "Some of these results are doubtful; see the notes after them.", "structure": {"origin_choice": 2, "cell": {"a": 3.224, "c": 12.328}, "sites": [["Sc", "2c", 0.25, 0.25, 0.0914], ["Sc", "2c", 0.25, 0.25, 0.7002], ["Mo", "2c", 0.25, 0.25, 0.444]], "relaxed_in": "r²SCAN", "starting_structure": "a calculated one from the Alexandria database"}, "values": {"sites": {"Sc1": {"Vzz_1e21_V_per_m2": 0.33, "asymmetry": 0.0, "Vzz_axis": "along c", "isotope": "45Sc", "quadrupole_coupling_size_MHz": 1.77, "highest_NQR_line_MHz": 0.38}, "Sc2": {"Vzz_1e21_V_per_m2": -0.43, "asymmetry": 0.0, "Vzz_axis": "along c (towards a neighbouring Mo)", "isotope": "45Sc", "quadrupole_coupling_size_MHz": 2.29, "highest_NQR_line_MHz": 0.491}, "Mo": {"Vzz_1e21_V_per_m2": 6.82, "asymmetry": 0.0, "isotope": "95Mo", "quadrupole_coupling_size_MHz": 3.63, "highest_NQR_line_MHz": 1.09}}}, "ground_state": {"method": "r²SCAN", "program": "dft", "energy_above_hull_meV_per_atom": 45, "magnetic_order": "ferromagnetic", "kind_of_order_is_decided_in_this_method": false}, "notes_on_the_results": {"notes": ["At Mo, a coarser mesh of k-points may change the gradient by up to a quarter, or by 0.04 × 10²¹ V/m² where it is small.", "The remaining notes are on the crystal's structure and ground state.", "The magnetic order is undecided, since the lowest states are too close to rank with confidence."]}, "run_times": {"this_property": ["r²SCAN single point with electric field gradients, 2 runs (6 atoms, spin-polarised): 18 s (1,452 k-points) and 38 s (3,240 k-points) on 16 vCPUs (Intel Xeon)."]}}